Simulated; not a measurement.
{"material": "Hf0.5Zr0.5O2, as a (001) film at +1% biaxial strain", "series": ["Hf0.5Zr0.5O2, in a cell of 32 formula units, as a (001) film: the strain changes", "Fluorite oxides, in a cell of 32 formula units, as a (001) film at +1% strain: the host changes", "Hf0.5Zr0.5O2, in a cell of 32 formula units, as a film at +1% strain: the film's plane changes"], "method": "Plane-wave PAW DFT in our DFT code, with static nuclei, in a neutral periodic cell of 32 formula units, Hf16Zr16O64. Structures were searched with the learned potential PET-MAD, which also proposed the steps, and relaxed on r²SCAN+rVV10's forces at the k-point (¼, ¼, ¼). Values in r²SCAN, PBEsol and LDA are each relaxed again in that functional, on its own lattice, and HSE06's are single points on the r²SCAN+rVV10 structures. Energies, gaps and charges are taken on four k-points that include Γ, after a search for lower electronic states, which also tries spin in the main method, and in the others if the gap is narrow. A gap is between the last filled and the first empty level there, a defect's included. The smooth cutoff is centred at 570 eV, or 510 eV in HSE06. The film is a bulk cell with no surfaces, whose plane is held at this strain from the same composition's stress-free polar phase (positive is tensile). It can stretch and shear out of that plane. The polar phase's long axis is a, its polar and spacer layers alternate along b, and its polar axis is c. Space groups are those of the pure oxides. The starting state was tested for a plateau by relaxing its atoms further, towards 0.001 eV/Å, and then its cell if they moved, and any fall of over 0.5 meV per formula unit was kept. The reversed states and any minimum on a route weren't tested so. The cations are in one fixed quasi-random arrangement. Coordinations are Hoppe's effective ones, with their weighted bond lengths. Uniform reversal is a climbing elastic band on which the rows of anions along c are held in step, as is the ions' net shift along a and b. The atoms are otherwise free. A barrier is its top over the starting state. That top wasn't tested for a second unstable direction, so a lower way may lie beside it. The polarisation is half the charge that a reversal moves along c, by Berry phases. Those phases, and the images' and the reversed state's energies, are at (¼, ¼, ¼). The steepest slope is the field along c at which the band's own path would run downhill throughout. Nothing is relaxed in a field, so it only estimates the intrinsic coercive field. Real films switch by nuclei and moving walls, at lower fields. The free path holds no atoms, and its barrier depends on the cell's size. It was searched with PET-MAD, on which its way between the saddles rests. The other methods have only the saddle that is highest in the main one.", "known_errors": ["The checks against measurements give mean differences, for r²SCAN+rVV10 unless another method is named. Our marks were set beforehand. A value's is in brackets, and changes between compositions or stresses have to be within 50% of their size, with 80% going the right way.", "The polarisation by the tetragonal route, against spontaneous ones inferred from Y-doped HfO2 films: 12% off on 3 values (mark 20%). This met our marks.", "That polarisation, against √3 times the remanent one of (111) HfO2 films with Ce, Y or Zr: 2.1 times as large on 5 values (mark 20%); the changes are 46% off; 2 of 2 go the right way. This missed our marks. A remanent value counts only the part of a film that is polar and switches.", "The steepest slope of a uniform reversal's energy against its polarisation, on the route where it's least, against the coercive fields along c of (111) HfO2 films with Ce, Y or Zr: 7.7 times as large on 5 values (mark 50%). This missed our marks. Films switch by nuclei and moving walls.", "Barriers have no measured values. Other dopants weren't checked, nor the effects of vacancies or strain.", "VASP's r²SCAN+rVV10 differs by 4% on 22 barriers (of 74 meV per formula unit on average).", "In undoped crystals, on 24 barriers (of 106 meV per formula unit on average), the differences from the RPA are 5% for r²SCAN+rVV10, 7% for r²SCAN, 5% for PBEsol, 9% for LDA and 12% for HSE06.", "The free path is searched twice, the second time harder, and the lower sound one is kept. ", "Our DFT code warns that the Berry phases' mesh is coarse, but 2×2×4 k-points changed 15 polarisations by 0.3% at most.", "Another quasi-random arrangement of the dopants changed 48 uniform barriers by 11% on average, and 37 meV per formula unit at most."], "doubts": ["Some of these results are doubtful; see the notes after them."], "starting_state": {"r²SCAN+rVV10": {"a_b_c_A": [5.303, 5.09, 5.033], "volume_per_cation_site_A3": 33.96, "by_element": {"Hf": {"coordination": 6.7, "bond_A": 2.14, "bader_charge_e": 2.73}, "Zr": {"coordination": 6.7, "bond_A": 2.152, "bader_charge_e": 2.69}, "O": {"coordination": 3.4, "bond_A": 2.145, "bader_charge_e": -1.36}}, "mean_anion_shifts_from_fluorite_A": {"tetragonal_along_a": 0.364, "polar_along_c": 0.278, "antipolar_along_c": 0.275}, "mean_stress_in_the_plane_GPa": 4.5}, "gap_eV": {"r²SCAN+rVV10": 4.57, "HSE06": 5.71}}, "uniform_reversal": {"by the tetragonal structure": {"motion": "The threefold oxygens go back through their fluorite sites, and the same layers end polar.", "barrier_meV_per_formula_unit": {"r²SCAN+rVV10": 63.1, "r²SCAN": 60.7, "PBEsol": 61.6, "LDA": 62.4, "HSE06": 61.6}, "polarisation_uC_per_cm2": {"r²SCAN+rVV10": 50.2, "r²SCAN": 48.0, "PBEsol": 51.0, "LDA": 53.7}, "steepest_slope_as_a_field_there_and_back_MV_per_cm": {"r²SCAN+rVV10": [13.9, 13.8], "r²SCAN": [10.5, 10.5], "PBEsol": [13.4, 13.3], "LDA": [14.3, 14.1]}, "reversed_state's_energy_meV_per_formula_unit": {"r²SCAN+rVV10": -0.1, "r²SCAN": -0.1, "PBEsol": -0.1, "LDA": -0.1}, "r²SCAN+rVV10": {"tetragonal_minimum": "yes", "anions'_mean_travel_against_the_cations_A": 0.555, "effective_charge_of_an_anion_over_that_travel_e": -1.92, "images": {"charge_switched_uC_per_cm2": [0.0, 6.8, 13.6, 20.6, 28.3, 37.0, 50.3, 63.2, 72.0, 79.8, 86.9, 93.6, 100.4], "energy_meV_per_formula_unit": [0.0, 7.7, 25.6, 45.4, 59.0, 63.1, 61.1, 63.0, 58.9, 45.2, 25.5, 7.6, -0.1], "largest_force_left_eV_per_A": 0.04}}, "top": {"r²SCAN+rVV10": {"a_b_c_A": [5.303, 5.09, 5.049], "angles_deg": [90.0, 90.6, 90.0], "volume_per_cation_site_A3": 34.07, "by_element": {"Hf": {"coordination": 6.1, "bond_A": 2.123, "bader_charge_e": 2.73}, "Zr": {"coordination": 6.1, "bond_A": 2.139, "bader_charge_e": 2.69}, "O": {"coordination": 3.1, "bond_A": 2.131, "bader_charge_e": -1.36}}, "mean_anion_shifts_from_fluorite_A": {"tetragonal_along_a": 0.316, "polar_along_c": 0.068, "antipolar_along_c": 0.053}, "mean_stress_in_the_plane_GPa": 4.1}, "gap_eV": {"r²SCAN+rVV10": 4.92, "HSE06": 6.05}}}, "with the layers changing roles": {"motion": "The spacer layers turn polar as the polar ones turn into spacers. Halfway is the Pbcn structure, or the tetragonal one where the antipolar shift vanishes.", "barrier_meV_per_formula_unit": {"r²SCAN+rVV10": 62.3, "LDA": 60.7, "HSE06": 60.1}, "polarisation_uC_per_cm2": {"r²SCAN+rVV10": 50.2, "r²SCAN": 48.0, "PBEsol": 51.0, "LDA": 53.7}, "reversed_state's_energy_meV_per_formula_unit": {"r²SCAN+rVV10": -0.1, "r²SCAN": -0.1, "PBEsol": -0.1, "LDA": -0.1}, "no_field": "In r²SCAN+rVV10, r²SCAN, PBEsol and LDA the band takes another way, or is too irregular for one.", "antipolar_shift_near_halfway_A": {"r²SCAN+rVV10": 0.23, "r²SCAN": 0.24, "PBEsol": 0.17, "LDA": 0.22}, "r²SCAN+rVV10": {"note": "A structure on the way lies below both polar states, so they're only metastable against it.", "anions'_mean_travel_against_the_cations_A": 0.555, "effective_charge_of_an_anion_over_that_travel_e": -1.92, "images": {"charge_switched_uC_per_cm2": [0.0, 6.2, 12.8, 18.5, 26.7, 37.8, 44.7, 48.9, 49.7, 49.2, 48.8, 48.3, 47.5, 46.9, 47.1, 47.8, 45.6, 53.0, 55.7, 64.9, 73.5, 81.3, 87.9, 94.3, 100.4], "energy_meV_per_formula_unit": [0.0, 16.5, 32.5, 23.6, 24.4, 22.0, -4.8, -27.9, -18.2, 1.4, 14.2, 29.8, 45.9, 57.9, 62.3, 62.0, 61.5, 61.5, 62.3, 61.6, 54.7, 40.2, 22.0, 6.5, -0.1], "largest_force_left_eV_per_A": 0.06}}, "top": {"r²SCAN+rVV10": {"a_b_c_A": [5.303, 5.09, 5.051], "angles_deg": [90.0, 88.0, 90.0], "volume_per_cation_site_A3": 34.07, "by_element": {"Hf": {"coordination": 6.1, "bond_A": 2.123, "bader_charge_e": 2.73}, "Zr": {"coordination": 6.1, "bond_A": 2.138, "bader_charge_e": 2.69}, "O": {"coordination": 3.1, "bond_A": 2.131, "bader_charge_e": -1.36}}, "mean_anion_shifts_from_fluorite_A": {"tetragonal_along_a": 0.314, "polar_along_c": -0.028, "antipolar_along_c": 0.047}, "mean_stress_in_the_plane_GPa": 3.9}, "gap_eV": {"r²SCAN+rVV10": 4.87, "HSE06": 6.01}}}, "across the cation planes": {"motion": "The threefold oxygens go on through a plane of cations, by the Pbcm structure. That moves charge the opposite way to the other two routes.", "barrier_meV_per_formula_unit": {"r²SCAN+rVV10": 151.5, "r²SCAN": 168.3, "PBEsol": 154.8, "LDA": 146.4, "HSE06": 188.2}, "polarisation_uC_per_cm2": {"r²SCAN+rVV10": 68.5, "r²SCAN": 70.1, "PBEsol": 68.0, "LDA": 67.3}, "steepest_slope_as_a_field_there_and_back_MV_per_cm": {"r²SCAN+rVV10": [15.4, 15.5], "r²SCAN": [16.5, 16.5], "PBEsol": [15.9, 15.9], "LDA": [15.7, 15.7]}, "reversed_state's_energy_meV_per_formula_unit": {"r²SCAN+rVV10": 0.0, "r²SCAN": 0.0, "PBEsol": 0.0, "LDA": 0.0}, "r²SCAN+rVV10": {"anions'_mean_travel_against_the_cations_A": 0.703, "effective_charge_of_an_anion_over_that_travel_e": -2.06, "images": {"charge_switched_uC_per_cm2": [0.0, 8.2, 19.0, 33.1, 50.0, 68.5, 87.1, 103.9, 118.1, 128.8, 137.0], "energy_meV_per_formula_unit": [0.0, 9.1, 38.1, 84.2, 130.9, 151.4, 130.7, 84.0, 37.9, 9.0, 0.0], "largest_force_left_eV_per_A": 0.04}}, "top": {"r²SCAN+rVV10": {"a_b_c_A": [5.303, 5.09, 4.879], "volume_per_cation_site_A3": 32.92, "by_element": {"Hf": {"coordination": 6.2, "bond_A": 2.128, "bader_charge_e": 2.72}, "Zr": {"coordination": 6.3, "bond_A": 2.143, "bader_charge_e": 2.68}, "O": {"coordination": 3.1, "bond_A": 2.123, "bader_charge_e": -1.35}}, "mean_anion_shifts_from_fluorite_A": {"tetragonal_along_a": 0.372, "polar_along_c": 0.61, "antipolar_along_c": 0.61}, "mean_stress_in_the_plane_GPa": 4.9}, "gap_eV": {"r²SCAN+rVV10": 4.46, "HSE06": 5.6}}}}, "easiest_uniform_route": {"r²SCAN+rVV10": "with the layers changing roles or by the tetragonal structure (within 2 meV)", "LDA": "with the layers changing roles or by the tetragonal structure (within 2 meV)", "HSE06": "with the layers changing roles or by the tetragonal structure (within 2 meV)"}, "lowest_free_path_found": {"search": "PET-MAD relaxed 14 paths, towards 3 reversed states. The one that was kept, by its r²SCAN+rVV10 top, began as the route with the layers changing roles, taken as a moving front. It has 3 high summits in PET-MAD, of which r²SCAN+rVV10 refined 1.", "barrier_meV_per_formula_unit": {"r²SCAN+rVV10": 32.4, "r²SCAN": 17.9, "PBEsol": 21.9, "LDA": 35.8, "HSE06": 11.8}, "PET-MAD": {"deepest_well_on_the_way_under_both_polar_states_meV_per_formula_unit": 37}, "r²SCAN+rVV10": {"barrier_eV_per_cell": 1.04, "barrier_over_the_lowest_uniform_one": 0.52, "rows_of_oxygen_at_the_top": {"under a fifth of the way": 0, "on their way": 16, "over four fifths of the way": 0}}, "top": {"r²SCAN+rVV10": {"a_b_c_A": [5.303, 5.09, 5.127], "angles_deg": [89.9, 96.1, 90.0], "volume_per_cation_site_A3": 34.4, "by_element": {"Hf": {"coordination": 6.3, "bond_A": 2.111, "bader_charge_e": 2.73}, "Zr": {"coordination": 6.5, "bond_A": 2.131, "bader_charge_e": 2.69}, "O": {"coordination": 3.3, "bond_A": 2.124, "bader_charge_e": -1.35}}, "mean_anion_shifts_from_fluorite_A": {"tetragonal_along_a": 0.397, "polar_along_c": -0.1, "antipolar_along_c": 0.258}, "mean_stress_in_the_plane_GPa": -1.4}, "gap_eV": {"r²SCAN+rVV10": 4.66, "HSE06": 5.8}}}, "changes": {"from": "Hf0.5Zr0.5O2, as a (001) film at 0% biaxial strain", "the barrier to uniform reversal by the tetragonal structure, in meV per formula unit": {"r²SCAN+rVV10": -1.4, "r²SCAN": -2.4, "PBEsol": -0.2, "LDA": 1.9, "HSE06": -0.3, "methods_agree_on_the_sign": "too close to tell"}, "the barrier to uniform reversal with the layers changing roles, in meV per formula unit": "Not compared, as the two cases' bands pass by different structures halfway.", "the barrier to uniform reversal across the cation planes, in meV per formula unit": {"r²SCAN+rVV10": 1.0, "r²SCAN": 3.8, "PBEsol": 0.2, "LDA": -4.2, "HSE06": 4.4, "methods_agree_on_the_sign": "no"}, "the barrier on the lowest free path found, in meV per formula unit": {"r²SCAN+rVV10": -3.1, "r²SCAN": -18.4, "PBEsol": -10.5, "LDA": 1.1, "HSE06": -27.1, "methods_agree_on_the_sign": "too close to tell", "note": "The two paths lead to different reversed states, by different routes, which the methods can rank differently."}, "the polarisation that reverses by the tetragonal structure, in μC/cm²": {"r²SCAN+rVV10": -3.6, "r²SCAN": -4.0, "PBEsol": -3.5, "LDA": -2.9, "methods_agree_on_the_sign": "yes"}, "the polarisation that reverses across the cation planes, in μC/cm²": {"r²SCAN+rVV10": 1.2, "r²SCAN": 1.6, "PBEsol": 1.1, "LDA": 0.5, "methods_agree_on_the_sign": "yes"}}, "r²SCAN+rVV10_structure_at_the_top_with_the_layers_changing_roles": {"cell_A": [[10.606, 0.0, 0.0], [0.0, 10.181, 0.0], [0.348, 0.008, 10.097]], "fractional_positions": {"Hf": "0.0036 0.9955 0.0215; 0.0041 0.9935 0.5223; 0.9946 0.2444 0.7680; 0.0053 0.4930 0.5229; 0.9970 0.7462 0.2710; 0.2554 0.2560 0.5230; 0.2549 0.7558 0.5221; 0.4938 0.2454 0.2675; 0.4981 0.2460 0.7698; 0.5045 0.4926 0.0219; 0.5042 0.4947 0.5208; 0.4938 0.7441 0.2673; 0.7456 0.0050 0.7687; 0.7552 0.2555 0.0223; 0.7520 0.2572 0.5209; 0.7547 0.7566 0.0231", "Zr": "0.9971 0.2464 0.2708; 0.0024 0.4963 0.0207; 0.9948 0.7462 0.7685; 0.2459 0.0032 0.2691; 0.2475 0.0057 0.7689; 0.2516 0.2555 0.0197; 0.2459 0.5039 0.2690; 0.2479 0.5053 0.7686; 0.2513 0.7552 0.0197; 0.5041 0.9933 0.0212; 0.5029 0.9962 0.5197; 0.4983 0.7452 0.7696; 0.7475 0.0067 0.2693; 0.7470 0.5063 0.2694; 0.7469 0.5038 0.7695; 0.7518 0.7572 0.5204", "O": "0.1527 0.1222 0.1380; 0.0903 0.1162 0.3868; 0.1532 0.1224 0.6370; 0.0915 0.1236 0.8887; 0.0982 0.3748 0.1469; 0.1553 0.3716 0.3977; 0.0993 0.3713 0.6471; 0.1554 0.3781 0.8975; 0.1524 0.6240 0.1396; 0.0894 0.6165 0.3865; 0.1536 0.6213 0.6359; 0.0932 0.6241 0.8886; 0.0969 0.8745 0.1475; 0.1547 0.8706 0.3966; 0.0995 0.8723 0.6459; 0.1543 0.8792 0.8986; 0.4027 0.1238 0.1400; 0.3410 0.1301 0.3884; 0.4038 0.1306 0.6380; 0.3433 0.1318 0.8866; 0.3490 0.3730 0.1480; 0.4059 0.3750 0.3978; 0.3501 0.3779 0.6463; 0.4064 0.3759 0.8969; 0.4033 0.6228 0.1392; 0.3406 0.6306 0.3875; 0.4038 0.6288 0.6366; 0.3428 0.6308 0.8873; 0.3483 0.8721 0.1482; 0.4052 0.8743 0.3967; 0.3486 0.8780 0.6459; 0.4047 0.8759 0.8965; 0.6529 0.1228 0.1370; 0.5915 0.1252 0.3881; 0.6543 0.1250 0.6389; 0.5917 0.1165 0.8849; 0.5985 0.3717 0.1470; 0.6553 0.3792 0.3995; 0.5985 0.3742 0.6468; 0.6553 0.3708 0.8967; 0.6526 0.6222 0.1370; 0.5905 0.6235 0.3887; 0.6531 0.6233 0.6388; 0.5914 0.6162 0.8873; 0.5988 0.8707 0.1466; 0.6549 0.8792 0.3980; 0.5988 0.8762 0.6475; 0.6566 0.8718 0.8959; 0.9032 0.1296 0.1371; 0.8409 0.1339 0.3876; 0.9035 0.1247 0.6389; 0.8411 0.1300 0.8872; 0.8482 0.3786 0.1458; 0.9049 0.3785 0.3974; 0.8495 0.3736 0.6473; 0.9055 0.3742 0.8966; 0.9033 0.6310 0.1382; 0.8413 0.6348 0.3855; 0.9033 0.6242 0.6388; 0.8417 0.6294 0.8897; 0.8488 0.8789 0.1463; 0.9057 0.8781 0.3967; 0.8489 0.8758 0.6479; 0.9053 0.8758 0.8983"}}, "notes_on_the_results": {"doubts": ["In r²SCAN the band with the layers changing roles falls into another phase, and has its top between two forms of that, so its top (60.8 meV per formula unit) isn't counted as this route's barrier.", "In PBEsol the band with the layers changing roles falls into another phase, and has its top between two forms of that, so its top (60.1 meV per formula unit) isn't counted as this route's barrier.", "In PET-MAD the free path passes through a structure 37 meV per formula unit below both polar states. The barrier that is given counts from the start, and the climb out of that structure is larger.", "On the free path HSE06 has only a point at the r²SCAN+rVV10 top, and is much lower there. Its own top may lie elsewhere on that path and be higher.", "The free path's top lies at 1.46 eV a cell in PET-MAD and 1.04 in r²SCAN+rVV10, where an atom has moved 0.53 Å from the path. So the search is a poor guide here, and it wasn't tested that this saddle still joins the two states."]}, "run_times": ["tighter r²SCAN+rVV10 relaxations of the phases in our DFT code, 6 runs (96 atoms): 73 to 132 s each on 8 vCPUs (AMD EPYC, Intel Xeon).", "one route's r²SCAN+rVV10 relaxations and elastic bands in our DFT code, with starts and steps from PET-MAD, 3 runs (96 atoms): 568 to 2,821 s each on 4 vCPUs (AMD EPYC).", "a search for paths with PET-MAD, and its r²SCAN+rVV10 saddles in our DFT code, 2 runs (96 atoms): 920 to 1,244 s each on 16 vCPUs (AMD EPYC).", "r²SCAN+rVV10 single points in our DFT code, with a search for lower electronic states and Bader charges (96 atoms): 697 s on 16 vCPUs (AMD EPYC).", "the phases, bands and saddle relaxed again in r²SCAN, in our DFT code, with steps from PET-MAD (96 atoms): 2,366 s on 8 vCPUs (AMD EPYC).", "tighter r²SCAN relaxations of the phases in our DFT code (96 atoms): 273 s on 8 vCPUs (AMD EPYC).", "r²SCAN single points in our DFT code, with a search for lower electronic states (96 atoms): 312 s on 16 vCPUs (AMD EPYC).", "the phases, bands and saddle relaxed again in PBEsol, in our DFT code, with steps from PET-MAD (96 atoms): 1,579 s on 8 vCPUs (AMD EPYC).", "tighter PBEsol relaxations of the phases in our DFT code (96 atoms): 403 s on 8 vCPUs (Intel Xeon).", "PBEsol single points in our DFT code, with a search for lower electronic states (96 atoms): 132 s on 16 vCPUs (AMD EPYC).", "the phases, bands and saddle relaxed again in LDA, in our DFT code, with steps from PET-MAD (96 atoms): 1,908 s on 8 vCPUs (AMD EPYC).", "tighter LDA relaxations of the phases in our DFT code (96 atoms): 272 s on 8 vCPUs (AMD EPYC).", "LDA single points in our DFT code, with a search for lower electronic states (96 atoms): 99 s on 16 vCPUs (AMD EPYC).", "HSE06 single points in our DFT code, with a search for lower electronic states (96 atoms): 77 s on one H200.", "r²SCAN+rVV10 single points in our DFT code, with a search for lower electronic states and Berry phases (96 atoms): 1,464 s on 16 vCPUs (AMD EPYC).", "r²SCAN single points in our DFT code, with a search for lower electronic states and Berry phases (96 atoms): 1,126 s on 16 vCPUs (AMD EPYC).", "PBEsol single points in our DFT code, with a search for lower electronic states and Berry phases (96 atoms): 402 s on 16 vCPUs (AMD EPYC).", "LDA single points in our DFT code, with a search for lower electronic states and Berry phases (96 atoms): 266 s on 16 vCPUs (AMD EPYC)."]}